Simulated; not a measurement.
{"formula": "Fe17InO24", "space_group": "Imm2", "property": "effective masses", "method": {"name": "r²SCAN+U without spin–orbit coupling or phonons, as the bare bands' conductivity masses, averaged over each edge's carriers at 300 K", "program": "The DFT code and BoltzTraP2 26.3.1"}, "notes": ["A carrier's mass is the harmonic mean over directions.", "The distance to the next band is the least at one k-point, among the states within 0.1 eV of the edge.", "A density-of-states mass is that of one band with both spins which would hold as many carriers.", "Spin–orbit coupling on its heavy atoms can change the masses markedly.", "The moments are held in their order, which a real crystal may have lost at 300 K. Another order, even of nearly the same energy, can halve or double a heavy mass.", "The calculated cell is nearly 3 copies of a smaller one. That folds the bands, so the next band can be the same one, brought from another wavevector.", "These masses can depend strongly on the U, and with the same U two codes differed by a quarter in one of our tests. Real carriers in such a crystal may hop as small polarons, which are left out.", "The remaining notes are on the crystal's structure and ground state.", "In our tests on oxides, the gap in r²SCAN with a U missed measured ones by 0.5 eV on average, and was about as often too wide as too narrow.", "r²SCAN+U can choose the wrong magnetic order, or give one to a crystal that really has none."], "caution": "Some of these results are doubtful; see the notes after them.", "structure": {"cell": {"a": 5.96, "b": 18.01, "c": 8.545}, "sites": [["Fe", "2a", 0, 0, 0], ["Fe", "4c", 0.2477, 0, 0.378], ["Fe", "4d", 0, 0.0852, 0.6315], ["Fe", "4d", 0, 0.1657, 0.2606], ["Fe", "4d", 0, 0.2514, 0.6228], ["Fe", "4d", 0, 0.3323, 0.0009], ["Fe", "4d", 0, 0.4162, 0.6378], ["Fe", "8e", 0.2471, 0.1692, 0.8824], ["In", "2b", 0, 0.5, 0.2654], ["O", "4c", 0.2239, 0, 0.623], ["O", "4c", 0.2668, 0, 0.1261], ["O", "4d", 0, 0.0818, 0.39], ["O", "4d", 0, 0.0834, 0.8676], ["O", "4d", 0, 0.2485, 0.3921], ["O", "4d", 0, 0.2467, 0.8713], ["O", "4d", 0, 0.4062, 0.4011], ["O", "4d", 0, 0.4176, 0.8716], ["O", "8e", 0.2366, 0.1671, 0.6294], ["O", "8e", 0.2346, 0.3331, 0.6353]], "relaxed_in": "r²SCAN+U (U = 2.5 eV on Fe)", "starting_structure": "a calculated one from the Materials Project"}, "values": {"electron_mass_mₑ": 2.8, "electron_masses_by_direction_mₑ": {"along b": 1.8, "along a": 2.8, "along c": 6.8}, "electron_density_of_states_mass_mₑ": 1.6, "effective_density_of_conduction_states_at_300_K_per_cm3": 4.9e+19, "distance_to_the_next_conduction_band_of_its_spin_eV": 0.15, "distance_to_the_conduction_bottom_of_the_other_spin_eV": 0.71, "hole_mass_mₑ": 7.0, "hole_masses_by_direction_mₑ": {"along c": 3.1, "along b": 17, "along a": 20}, "hole_density_of_states_mass_mₑ": 5.6, "effective_density_of_valence_states_at_300_K_per_cm3": 3.3e+20, "distance_to_the_next_valence_band_of_its_spin_eV": 0.0, "distance_to_the_valence_top_of_the_other_spin_eV": 0.91}, "ground_state": {"method": "r²SCAN+U", "program": "dft", "energy_above_hull_meV_per_atom": 8, "magnetic_order": "ferrimagnetic"}, "notes_on_the_results": {"notes": ["The gap of these bands, 0.54 eV, is well under HSE06's, 0.92, but HSE06 can overstate the gaps of such compounds, so either may be the nearer.", "The real crystal may be a metal, without these band edges.", "The remaining notes are on the crystal's structure and ground state.", "The lowest calculated mixture of competing phases rests on the fitted energy of Fe, with which that metal's compounds are usually off by 0.1 eV for each of its atoms, and seldom by over 0.3. Alloys and other metal-rich compounds of Fe are left out in r²SCAN+U, and one of them might lower the mixture."], "on_the_method": {"known_error": "We have no test on magnets or on bands as narrow as its holes', whose masses depend strongly on the functional and the U, and whose real carriers often hop as small polarons."}}, "run_times": {"this_property": ["r²SCAN+U single point with band energies, 8 runs (42 atoms, 96 k-points, spin-polarised): from 48 s (bands at 30 k-points) to 9.3 min (bands at 187 k-points) on 16 vCPUs, summing to 33 min.", "BoltzTraP2, band interpolation and Boltzmann transport (42 atoms, 11 bands, 218 irreducible k-points): 4 s on 4 vCPUs (AMD EPYC).", "Together these used 8.8 vCPU-hours."]}}